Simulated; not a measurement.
{"formula": "C12H14O2", "space_group": "P-1", "property": "Bader charges", "method": {"name": "r²SCAN+rVV10, with Bader's analysis of the density", "program": "our DFT code", "known_error": "In our tests on over 100 crystals, our DFT code's and VASP's mean charges of an element differed by 0.01 e in the median, and by about 0.3 e at most, in perchlorates, where our DFT code's match a calculation with all the electrons."}, "notes": ["Sites are numbered by element in the order of the structure's list, and are given only where an element's atoms differ by 0.05 e or more.", "A Bader charge is not an oxidation state: in a salt it's usually smaller, and in an alloy it also counts how the atoms share the space.", "Our own script averages the atoms' charges, and gives any maximum of the density on a bond between two like atoms of a non-metal or metalloid to those atoms.", "The remaining notes are on the crystal's structure and ground state.", "In a crystal of molecules, the gap in r²SCAN+rVV10 was typically 35 to 45% narrower than by G₀W₀ in our tests."], "values": {"mean_charges_e": {"C": 0.13, "H": 0.06, "O": -1.18}, "charges_of_unlike_sites_e": {"C1": -0.04, "C2": -0.06, "C3": 0.53, "C4": -0.02, "C5": -0.05, "C6": 0.99, "C7": -0.05, "C8": -0.01, "C9": -0.05, "C10": 0.44, "C11": -0.02, "C12": -0.07, "H1": 0.05, "H2": 0.03, "H3": 0.1, "H4": 0.11, "H5": 0.06, "H6": 0.05, "H7": 0.05, "H8": 0.05, "H9": 0.03, "H10": 0.03, "H11": 0.06, "H12": 0.03, "H13": 0.1, "H14": 0.03, "O1": -1.21, "O2": -1.16}, "mean_basin_volumes_Å3": {"C": 9.9, "H": 6.1, "O": 15.9}}, "structure": {"cell": {"a": 5.523, "b": 7.9, "c": 11.735, "alpha": 102.84, "beta": 101.51, "gamma": 98.99}, "sites": [["C", "2i", 0.0538, 0.0258, 0.3411], ["C", "2i", 0.0576, 0.2705, 0.0735], ["C", "2i", 0.0487, 0.2004, 0.3986], ["C", "2i", 0.1517, 0.7232, 0.6441], ["C", "2i", 0.1444, 0.0728, 0.7549], ["C", "2i", 0.1641, 0.6415, 0.9489], ["C", "2i", 0.3484, 0.8233, 0.7387], ["C", "2i", 0.3523, 0.0007, 0.7956], ["C", "2i", 0.3899, 0.7307, 0.044], ["C", "2i", 0.4288, 0.2336, 0.5507], ["C", "2i", 0.4249, 0.6253, 0.3372], ["C", "2i", 0.4295, 0.9009, 0.1091], ["H", "2i", -0.0321, 0.8063, 0.8612], ["H", "2i", 0.0793, 0.1821, -0.0077], ["H", "2i", 0.1512, 0.5868, 0.6006], ["H", "2i", 0.1386, 0.2085, 0.7969], ["H", "2i", 0.2105, 0.9666, 0.3713], ["H", "2i", 0.2283, 0.3737, 0.1126], ["H", "2i", 0.2644, 0.668, 0.2897], ["H", "2i", 0.2846, 0.9761, 0.09], ["H", "2i", 0.3481, 0.112, 0.5719], ["H", "2i", 0.3518, 0.5044, 0.3607], ["H", "2i", 0.5048, 0.7641, 0.7702], ["H", "2i", 0.4537, 0.4051, 0.7243], ["H", "2i", 0.4692, 0.3493, 0.9413], ["H", "2i", 0.4542, 0.7986, 0.5128], ["O", "2i", 0.1541, 0.4926, 0.885], ["O", "2i", 0.2258, 0.3052, 0.4952]], "relaxed_in": "r²SCAN+rVV10", "starting_structure": "a measured one from the Crystallography Open Database"}, "ground_state": {"method": "r²SCAN+rVV10", "program": "our DFT code", "energy_above_hull_meV_per_atom": 168, "magnetic_order": "none"}, "notes_on_the_results": {"notes": ["The remaining notes are on the crystal's structure and ground state.", "Its volume ends 9% smaller than in the measured structure from which it began. The calculation leaves out thermal and zero-point expansion."]}, "run_times": {"this_property": ["Our DFT code, r²SCAN+rVV10 single point with Bader charges (56 atoms, 105 k-points): 33 s on 16 vCPUs (AMD EPYC)."]}}